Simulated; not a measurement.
{"formula": "Rb2YOsO6", "space_group": "Fm-3m", "property": "plasma frequency and Fermi velocity", "method": {"name": "r²SCAN", "program": "The DFT code and BoltzTraP2 26.3.1", "known_error": "In our tests on 28 metals, its plasma frequencies missed the measured ones by 13% in the median and were mostly too high, most of all in the magnets Fe and FeSn, at 1.7 and 2.6 times the measured."}, "notes": ["BoltzTraP2 interpolated the bands from 512 irreducible k-points. The sums over the Fermi surface are at 300 K, without spin–orbit coupling, averaged over magnetic domains. The plasma frequency is Drude's, unscreened. All electrons are taken to have one mean free path λ, which isn't calculated. Correlations that make electrons heavier are left out.", "These are the figures of the magnetic order that is given, and can change much with that order.", "The remaining notes are on the crystal's structure and ground state.", "Without a U, r²SCAN can turn an insulating oxide or halide with moments into a metal.", "r²SCAN can give a metal moments that are too large, or that the real one lacks, and can choose the wrong order."], "caution": "The crystal's structure or ground state is in some doubt; see the notes after the results.", "structure": {"cell": {"a": 8.313}, "sites": [["Rb", "8c", 0.25, 0.25, 0.25], ["Y", "4a", 0, 0, 0], ["Os", "4b", 0.5, 0.5, 0.5], ["O", "24e", 0.273, 0, 0]], "relaxed_in": "r²SCAN", "starting_structure": "a calculated one from the Open Quantum Materials Database"}, "values": {"plasma_frequency_eV": 1.8, "rms_fermi_velocity_1e5_m_per_s": 2.2, "resistivity_times_mean_free_path_1e-16_ohm_m2": 35.8}, "ground_state": {"method": "r²SCAN", "program": "dft", "energy_above_hull_meV_per_atom": 20, "magnetic_order": "antiferromagnetic", "kind_of_order_is_decided_in_this_method": false}, "notes_on_the_results": {"notes": ["On their own k-mesh, these sums have 0.37 states per eV and atom at the Fermi level.", "The remaining notes are on the crystal's structure and ground state.", "The magnetic order is undecided, since the lowest states are too close to rank with confidence."]}, "run_times": {"this_property": ["r²SCAN single point with band energies, 7 runs (20 atoms, 432 k-points, spin-polarised): from 29 s (bands at 35 k-points) to 93 s (bands at 320 k-points) on 16 vCPUs (Intel Xeon), summing to 8.0 min.", "BoltzTraP2, band interpolation and Boltzmann transport, 4 runs (20 atoms, 12 bands): from 3 s (35 irreducible k-points) to 6 s (512 irreducible k-points) on 4 vCPUs (Intel Xeon), summing to 16 s.", "Together these used 2.2 vCPU-hours."]}}